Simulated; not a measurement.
{"formula": "La3Mg2Ge4", "space_group": "C2/m", "property": "relaxed structure and formation energy", "method": {"name": "r²SCAN", "program": "dft", "known_error": "On alloys and other crystals with few anions or none in our tests, it missed measured formation enthalpies by 0.05 eV per atom and volumes by 1.5% on average. Its competing phases and elements may have used any of our builds. Put on one zero, their energies agreed within 0.13 meV per atom in nine of ten, but about one magnetic run in fifty ended in another state."}, "notes": ["A learned potential took the relaxation's first steps, and DFT finished it. No distortion of lower symmetry was looked for, except any that an order of spins or orbitals brings, so the crystal may be unstable against one.", "The hull is built from a list of measured and predicted phases of these elements, in the same method. Most of those were relaxed by a learned potential and then loosely by DFT, which in a few left the potential's cell as it was.", "The states at the Fermi level are averaged over about 0.1 eV.", "A label such as La1 counts that element's sites, in the structure's order.", "The formation energy is relative to double hcp La, hcp Mg and diamond Ge.", "Our list of phases has no other structure of this formula, so none was compared."], "values": {"formation_energy_eV_per_atom": -0.768, "energy_above_hull_meV_per_atom": 38, "cohesive_energy_eV_per_atom": 4.18, "band_gap_eV": 0.0, "states_at_fermi_level_per_eV_per_atom": 0.28, "unenhanced_sommerfeld_coefficient_mJ_per_K2_per_mol_of_atoms": 0.65, "density_g_per_cm3": 5.68, "volume_Å3_per_atom": 24.57, "magnetic_order": "none", "dimensions_of_bonding": 3, "is_polar": false, "nearest_neighbours_Å": {"Mg–Ge": 2.61, "Ge–Ge": 2.62, "La–Ge": 3.07}, "neighbours": {"La1": "8 Ge (2 at 3.23, 4 at 3.35 and 2 at 3.66 Å) and 4 Mg at 3.81 Å", "La2": "7 Ge at 3.07 to 3.39 Å, 4 Mg (2 at 3.34, 1 at 3.54 and 1 at 3.62 Å) and 1 La at 3.43 Å [1 more Ge at 3.98 Å]", "Mg": "4 Ge (2 at 2.61, 1 at 2.78 and 1 at 2.80 Å), 2 Mg at 3.32 Å and 6 La at 3.34 to 3.81 Å", "Ge1": "3 Mg (2 at 2.61 and 1 at 2.80 Å) and 5 La (2 at 3.15, 1 at 3.23 and 2 at 3.39 Å) [1 more La at 3.98 Å]", "Ge2": "2 Ge at 2.62 Å, 1 Mg at 2.78 Å and 6 La at 3.07 to 3.66 Å"}, "lowest_mixture_of_other_formulas": [{"formula": "La2MgGe3", "space_group": "Pnma", "share_of_atoms": 0.444, "formation_energy_eV_per_atom": -0.812, "structure_is_from": "Alexandria"}, {"formula": "La4Mg5Ge6", "space_group": "Cmc2_1", "share_of_atoms": 0.278, "formation_energy_eV_per_atom": -0.749}, {"formula": "La2MgGe2", "space_group": "P4/mbm", "share_of_atoms": 0.278, "formation_energy_eV_per_atom": -0.854, "structure_is_by_analogy": true}], "energy_above_that_mixture_meV_per_atom": 38}, "structure": {"cell": {"a": 12.251, "b": 4.346, "c": 8.989, "beta": 112.48}, "sites": [["La", "2a", 0, 0, 0], ["La", "4i", 0.3888, 0, 0.3126], ["Mg", "4i", 0.3066, 0, 0.6497], ["Ge", "4i", 0.0891, 0, 0.3874], ["Ge", "4i", 0.28, 0, 0.9431]], "relaxed_in": "r²SCAN", "before_relaxation": {"source": "a calculated one from the Alexandria database", "space_group": "C2/m", "cell": {"a": 12.182, "b": 4.374, "c": 9, "beta": 112.17}, "sites": [["La", "2a", 0, 0, 0], ["La", "4i", 0.3868, 0, 0.3112], ["Mg", "4i", 0.3085, 0, 0.65], ["Ge", "4i", 0.0861, 0, 0.3911], ["Ge", "4i", 0.2806, 0, 0.9419]]}}, "notes_on_the_results": {"notes": ["The relaxed crystal is itself among the listed phases, one from Alexandria.", "No lower state came from starting with parallel spins."]}, "run_times": {"relaxation_and_ground_state": ["The learned potential PET-MAD, first guess at the structure, which DFT may not use (9 atoms): 14 s on 4 vCPUs (AMD EPYC).", "r²SCAN single point, 4 runs (9 atoms): from 14 s (144 k-points, light settings) to 21 s (48 k-points, spin-polarised) on 4 vCPUs (AMD EPYC), summing to 74 s.", "r²SCAN single point (9 atoms, 480 k-points): 15 s on 16 vCPUs (AMD EPYC).", "r²SCAN relaxation, 2 runs (9 atoms): 13 s (189 k-points, 7 steps) and 25 s (480 k-points, 6 steps) on 16 vCPUs (AMD EPYC).", "r²SCAN single point with band energies (9 atoms, 240 k-points, bands at 282 k-points): 13 s on 16 vCPUs (AMD EPYC).", "Together these used 23 vCPU-minutes."]}}